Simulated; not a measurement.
{"formula": "K3UTe4", "space_group": "P2/c", "property": "relaxed structure and formation energy", "method": {"name": "r²SCAN+rVV10", "program": "dft", "known_error": "On compounds of Pa to Cm in our tests, with or without rVV10, it missed over 50 measured formation enthalpies by 0.07 to 0.08 eV per atom and 147 volumes by 2.2% on average. Its competing phases and elements may have used any of our builds. Put on one zero, their energies agreed within 0.13 meV per atom in nine of ten, but about one magnetic run in fifty ended in another state."}, "notes": ["A learned potential took the relaxation's first steps, and DFT finished it. No distortion of lower symmetry was looked for, except any that an order of spins or orbitals brings, so the crystal may be unstable against one.", "The values with spin–orbit coupling rest on a further run, with no atom moved and the spins started along c. All the others leave it out. With Pa to Cm we haven't tested the coupling's effect on the formation energy against measurement, and it can differ much between functionals and between programs.", "The hull is built from a list of measured and predicted phases of these elements, in the same method. Most of those were relaxed by a learned potential and then loosely by DFT, which in a few left the potential's cell as it was.", "In our tests the cohesive energies of Th to Cm missed by up to 1 eV per atom.", "A label such as K1 counts that element's sites, in the structure's order.", "The formation energy is relative to bcc K, α-U and trigonal Te.", "Our list of phases has no other structure of this formula, so none was compared.", "A partly filled 5f shell has several states in r²SCAN, and a calculation can end in one that is up to 0.1 eV per atom above the lowest, with another gap and another ranking of the magnetic orders.", "The moments on uranium are the spins alone, without the orbital moment, which opposes the spin and is usually as large or larger. The real moments on uranium, and their order, may be quite different, or they may vanish.", "Uranium has no stable isotope, so this crystal is radioactive.", "Its gap is called direct or indirect in the zone of the magnetic cell, which is twice as large as the crystal's primitive cell and folds its bands.", "With moments on an open 5f shell, the gap in r²SCAN+rVV10 was typically one to two thirds of HSE06's in our tests, both without spin–orbit coupling, which may narrow them.", "r²SCAN+rVV10 can choose the wrong magnetic order, or give one to a crystal that really has none."], "values": {"formation_energy_eV_per_atom": -1.147, "energy_above_hull_meV_per_atom": 28, "cohesive_energy_eV_per_atom": 3.5, "band_gap_eV": 0.88, "gap_is_direct": true, "least_direct_gap_eV": 0.88, "density_g_per_cm3": 4.67, "volume_Å3_per_atom": 38.49, "magnetic_order": "antiferromagnetic", "kind_of_order_is_decided_in_this_method": true, "net_moment_μB_per_formula_unit": 0.0, "formation_energy_with_spin_orbit_eV_per_atom": -1.16, "band_gap_with_spin_orbit_eV": 0.81, "dimensions_of_bonding": 3, "is_polar": false, "nearest_neighbours_Å": {"U–Te": 2.94, "K–Te": 3.37}, "neighbours": {"K1": "6 Te (2 at 3.37, 2 at 3.74 and 2 at 3.83 Å) [KTe₆ octahedron, uneven bonds, angles 72 to 102°]", "K2": "6 Te (2 at 3.38, 2 at 3.40 and 2 at 3.72 Å) [KTe₆ octahedron, uneven bonds, angles 77 to 103°]", "K3": "6 Te (2 at 3.42 and 4 at 3.46 Å) [KTe₆ octahedron, angles 76 to 104°]", "U": "6 Te (2 at 2.94, 2 at 3.04 and 2 at 3.08 Å) [UTe₆ octahedron, angles 81 to 94°]", "Te1": "1 U at 2.94 Å and 5 K at 3.37 to 3.74 Å", "Te2": "2 U at 3.04 and 3.08 Å (99° apart) and 4 K at 3.40 to 3.83 Å"}, "lowest_mixture_of_other_formulas": [{"formula": "K2UTe3", "space_group": "C2/m", "share_of_atoms": 0.75, "formation_energy_eV_per_atom": -1.228, "structure_is_from": "the Materials Project"}, {"formula": "K2Te2", "space_group": "Pbam", "share_of_atoms": 0.25, "formation_energy_eV_per_atom": -1.014, "structure_is_by_analogy": true}], "energy_above_that_mixture_meV_per_atom": 28}, "structure": {"cell": {"a": 8.537, "b": 9.658, "c": 7.936, "beta": 109.75}, "sites": [["K", "2e", 0, 0.1099, 0.25], ["K", "2e", 0, 0.6171, 0.25], ["K", "2f", 0.5, 0.8851, 0.25], ["U", "2f", 0.5, 0.3752, 0.25], ["Te", "4g", 0.2731, 0.1642, 0.033], ["Te", "4g", 0.2985, 0.3958, 0.5002]], "relaxed_in": "r²SCAN+rVV10", "before_relaxation": {"source": "a calculated one from the Alexandria database", "space_group": "P2/c", "cell": {"a": 8.674, "b": 9.811, "c": 8.037, "beta": 109.73}, "sites": [["K", "2e", 0, 0.1109, 0.25], ["K", "2e", 0, 0.6162, 0.25], ["K", "2f", 0.5, 0.8852, 0.25], ["U", "2f", 0.5, 0.3766, 0.25], ["Te", "4g", 0.2751, 0.1683, 0.0373], ["Te", "4g", 0.3035, 0.3982, 0.4994]]}}, "notes_on_the_results": {"notes": ["Through its 6 Te, U shares edges with 2 U. That count leaves out K.", "The relaxed crystal is itself among the listed phases, one from Alexandria."]}, "run_times": {"relaxation_and_ground_state": ["The learned potential PET-OMat, first guess at the structure, which DFT may not use (16 atoms): 8 s on 4 vCPUs (Intel Xeon).", "r²SCAN+rVV10 single point, 14 runs: from 7 s (16 atoms, 16 k-points, spin-polarised) to 60 s (32 atoms, 20 k-points, spin-polarised, light settings) on 16 vCPUs, summing to 5.3 min.", "r²SCAN+rVV10 relaxation, 3 runs (spin-polarised): from 3.8 min (16 atoms, 72 k-points, 2 steps) to 7.3 min (16 atoms, 36 k-points, 8 steps) on 16 vCPUs (Intel Xeon), summing to 18 min.", "r²SCAN+rVV10 single point with band energies, 3 runs (32 atoms, spin-polarised): from 24 s (12 k-points, bands at 10 k-points) to 3.9 min (36 k-points, bands at 71 k-points) on 16 vCPUs, summing to 5.3 min.", "r²SCAN+rVV10+SOC single point with band energies (32 atoms, 12 k-points, bands at 10 k-points): 4.0 min on 16 vCPUs (Intel Xeon).", "Together these used 8.6 vCPU-hours."]}}